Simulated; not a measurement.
{"formula": "ZrB", "space_group": "R-3m", "property": "relaxed structure and formation energy", "method": {"name": "r²SCAN", "program": "dft", "known_error": "On alloys and other crystals with few anions or none in our tests, it missed measured formation enthalpies by 0.05 eV per atom and volumes by 1.5% on average. Its competing phases and elements may have used one too. Put on one zero, their energies agreed within 0.13 meV per atom in nine of ten, but about one magnetic run in fifty ended in another state."}, "notes": ["A learned potential took the relaxation's first steps, and DFT finished it. No distortion of lower symmetry was looked for, except any that an order of spins or orbitals brings, so the crystal may be unstable against one.", "The hull is built from a list of measured and predicted phases of these elements, in the same method. Most of those were relaxed by a learned potential and then loosely by DFT, which in a few left the potential's cell as it was.", "In our tests the cohesive energies of 22 transition metals missed by 0.4 eV per atom on average, and a compound carries its elements' errors in proportion.", "The states at the Fermi level are averaged over about 0.1 eV."], "values": {"formation_energy_eV_per_atom": -0.762, "energy_above_hull_meV_per_atom": 35, "cohesive_energy_eV_per_atom": 6.7, "band_gap_eV": 0.0, "states_at_fermi_level_per_eV_per_atom": 0.3, "unenhanced_sommerfeld_coefficient_mJ_per_K2_per_mol_of_atoms": 0.71, "density_g_per_cm3": 6.09, "volume_Å3_per_atom": 13.91, "magnetic_order": "none", "dimensions_of_bonding": 3, "is_polar": false, "nearest_neighbours_Å": {"B–B": 1.84, "Zr–B": 2.52}, "neighbours": {"Zr": "6 B (3 at 2.52 and 3 at 2.53 Å) and 10 Zr (6 at 3.19, 3 at 3.41 and 1 at 3.44 Å)", "B": "3 B at 1.84 Å and 6 Zr (3 at 2.52 and 3 at 2.53 Å)"}, "lowest_mixture_of_other_formulas": [{"formula": "ZrB2", "space_group": "P6/mmm", "share_of_atoms": 0.75, "formation_energy_eV_per_atom": -1.063, "structure_is_from": "the Materials Project"}, {"formula": "Zr", "share_of_atoms": 0.25}], "energy_above_that_mixture_meV_per_atom": 35}, "measured": ["Measured on ZrB (cubic, Fm-3m): band gap 0 eV (a metal, no gap).", "Measured on ZrB (cubic, Fm-3m): density 6.48 g/cm³ (theoretical density).", "Measured on ZrB (cubic, Fm-3m): density 6.7 g/cm³ (theoretical density).", "Measured on ZrB (NaCl type, Fm-3m): density 6.5 g/cm³."], "structure": {"cell": {"a": 3.192, "c": 18.924}, "sites": [["Zr", "6c", 0, 0, 0.091], ["B", "6c", 0, 0, 0.3336]], "relaxed_in": "r²SCAN", "before_relaxation": {"source": "a calculated one from the Alexandria database", "space_group": "R-3m", "cell": {"a": 3.199, "c": 18.97}, "sites": [["Zr", "6c", 0, 0, 0.0907], ["B", "6c", 0, 0, 0.3335]]}}, "notes_on_the_results": {"notes": ["The formation energy is relative to ω-Zr (lower in r²SCAN than its usual form) and α-rhombohedral B.", "Another structure of this formula, one built by analogy with a form of TiB, in space group Pnma, lies 25 meV per atom above the crystal.", "The relaxed crystal is itself among the listed phases, one from Alexandria.", "No lower state came from starting with parallel spins."]}, "run_times": {"relaxation_and_ground_state": ["The learned potential PET-MAD, first guess at the structure, which DFT may not use (4 atoms): 11 s on 4 vCPUs (Intel Xeon).", "r²SCAN single point, 4 runs (4 atoms): from 3 s (722 k-points, light settings) to 8 s (722 k-points, spin-polarised, light settings) on 4 vCPUs, summing to 21 s.", "r²SCAN relaxation, 2 runs (4 atoms, 6 steps): 8 s (722 k-points) and 28 s (4,624 k-points) on 4 vCPUs (Intel Xeon).", "r²SCAN single point with band energies (4 atoms, 864 k-points, bands at 391 k-points): 6 s on 4 vCPUs (Intel Xeon 6975P-C).", "Together these used 4.9 vCPU-minutes."]}}